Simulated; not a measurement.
{"formula": "K2Li2CeSe4", "space_group": "C2/m", "property": "spin–orbit splittings at the band edges", "method": {"name": "r²SCAN with spin–orbit coupling", "program": "dft", "known_error": "In our tests on 11 semiconductors with no atom heavier than tellurium, r²SCAN's split-off energies were typically 5% under the measured ones (in Carrier and Wei, arXiv:cond-mat/0403409), while its gaps are usually too narrow, and its spin splittings have had only one test against measurement (Sakano et al., arXiv:1205.3005)."}, "notes": ["The bands, and so the gap, were made self-consistent with spin–orbit coupling, with no atom moved.", "The crystal has an inversion, which with time reversal keeps every level twofold, so no band's spins are split.", "Coordinates of k are in the reciprocal axes of the conventional cell.", "The remaining notes are on the crystal's structure and ground state.", "r²SCAN leaves the 4f electron of trivalent Ce at the Fermi level, which can make an insulator a metal. A partly filled 4f shell has several states in r²SCAN, and a calculation can end in one that is up to 0.1 eV per atom above the lowest."], "caution": "The crystal's structure or ground state is in some doubt; see the notes after the results.", "structure": {"cell": {"a": 15.309, "b": 4.251, "c": 7.674, "beta": 110.43}, "sites": [["K", "4i", 0.1379, 0, 0.5627], ["Li", "4i", 0.3174, 0, 0.0097], ["Ce", "2a", 0, 0, 0], ["Se", "4i", 0.1977, 0, 0.1778], ["Se", "4i", 0.4839, 0, 0.2391]], "relaxed_in": "r²SCAN+rVV10", "starting_structure": "a calculated one from the Alexandria database"}, "values": {"r²SCAN_gap_without_the_coupling_eV": 1.09, "r²SCAN_gap_with_the_coupling_eV": 0.97, "valence_top_at": "zone-boundary point k = (1, 0, 0)", "conduction_bottom_at": "zone-boundary point k = (0.5, 0.5, 0)", "valence_spin_splitting_meV": 0, "valence_spin_splitting_coefficient_α_eV_Å": 0, "conduction_spin_splitting_meV": 0, "conduction_spin_splitting_coefficient_α_eV_Å": 0}, "ground_state": {"method": "r²SCAN+rVV10", "program": "dft", "energy_above_hull_meV_per_atom": 1, "magnetic_order": "none"}, "notes_on_the_results": {"notes": ["Without the coupling, neither edge is a threefold level that lies clear of the other bands, so no split-off energy is given.", "The remaining notes are on the crystal's structure and ground state.", "At its size, the gap in r²SCAN+rVV10 is typically 20 to 40% too narrow, by our tests, and can be under half the real one.", "Its Ce comes out tetravalent, with no moment, which is doubtful in a compound without N, O, F or Cl: in our tests Ce was trivalent in all 30 such compounds that had a gap and a measured structure, though most of their formulas ask for that. So the real crystal, if it exists, may have moments on Ce, and then a narrower gap or none, whatever the method's usual error."]}, "run_times": {"this_property": ["r²SCAN single point, 2 runs (9 atoms): 7 s (48 k-points) and 32 s (160 k-points) on 4 vCPUs.", "r²SCAN single point with band energies, 2 runs (9 atoms, 48 k-points): 19 s (bands at 10 k-points) and 24 s (bands at 91 k-points) on 4 vCPUs (Intel Xeon).", "r²SCAN+SOC single point with band energies (9 atoms, 48 k-points, with a search for the band edges over many further k-points): 34 s on 16 vCPUs (Intel Xeon).", "Together these used 15 vCPU-minutes."]}}